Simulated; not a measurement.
{"material": "amorphous SiO₂/largely crystalline HfO₂ with an oxide layer of 50% Nd and 50% U, at 3.6×10¹⁴ cations/cm²", "family": "thinner and thicker dipole layers between amorphous silica and largely crystalline hafnia", "design": {"dopant": "U", "codopant": "Nd", "share": 50, "cations": 4}, "added_cations_1e14_per_cm2": {"Nd": 1.81, "U": 1.81}, "method": "Learned potentials made this structure. NEP89 quenched the two films, and PET-MAD relaxed them, and then, with every mass set to 25 u, melted the middle of the stack at 5000 K, held it at 3200 K for 4.5 ps, cooled it to 1400 K in 9 ps and then to 100 K, and relaxed it. r²SCAN in our DFT code at 500 eV (PAW, Γ point, dipole correction) then relaxed it for up to 12 steps, towards 0.12 eV/Å. Atoms tagged 0 stayed where the potentials put them, and those tagged 2 moved as one body. The undoped stacks' and crystalline oxides' values were calculated beforehand in our DFT code, with the same PAW files. A threshold shift is the vacuum step of a blank, which is the same stack with a layer of HfO₂, less this stack's. The learned potential is poor for open 4f shells, so it melted La in place of Nd, and only the DFT relaxation tells the two apart. There Nd is trivalent, with its 4f electrons held in the core, so their levels are left out of the gap. The blank's layer has as many cations as this one. What HSE06 adds to the blank is taken from a blank with eight. No cell was tested for whether bonds still join the silica to the hafnia.", "check_against_measurements": "At this dose the method failed its check. With La, Al and Y, mean shifts from the blank were 0.165 V off, where predicting no shift gives 0.166, though the three came out in the measured order. From the stack with no layer, which wasn't the check's zero, they were 0.05 V off. The measured values were interpolated or scaled from other doses, and the other elements and quantities are unchecked at this one. No measured shift was compared for Nd. No measured shift was compared for U.", "limits": "There is no silicon channel, gate metal or fixed charge, and the layer was put at the interface by hand. The potentials have no explicit long-range electrostatics. PET-MAD's energies favour large dipoles more than r²SCAN's do, so it probably exaggerates differences between layers. The slab's free faces can set its gap. The melt's height is fixed by an assumed volume for each oxide, which the added thickness mostly repeats.", "note": "This is one small glass. Its step scatters from glass to glass by 0.6 to 1.2 V, depending on the layer, so only the mean of many is a prediction. A state's shares are as our DFT code divides it among the atoms, and another division would give other shares.", "caution": "Some of these results are doubtful; see the notes after them.", "zero_of_the_shifts": "The blank only adds HfO₂ to HfO₂, which should shift nothing, yet its vacuum step lies 0.21 ± 0.05 V from that of the stack with no layer, for an unknown cause. So the zero of these shifts is unsure by about that much, and those from the blank were mostly more negative than the measured ones.", "threshold_shift_of_all_cells_V": {"mean": -0.228, "standard_error": 0.063, "cells": 125, "mean_from_the_stack_with_no_layer": -0.016}, "r2SCAN": {"vacuum_step_hafnia_less_silica_eV": -1.313, "slab_gap_eV": 1.177, "highest_filled_state_shares": {"O": 0.95, "Si": 0.0, "Hf": 0.04, "U": 0.0, "Nd": 0.0}, "lowest_empty_state_shares": {"O": 0.1, "Si": 0.0, "Hf": 0.0, "U": 0.89, "Nd": 0.0}, "threshold_shift_V": -0.3, "largest_force_left_eV_per_angstrom": 0.239, "dopants": {"Nd": {"effective_coordination_number": 4.41, "oxygen_bond_angstrom": 2.377, "share_of_its_oxygens_on_Si": 0.58, "share_of_its_oxygens_on_Hf": 0.42}, "U": {"effective_coordination_number": 4.54, "oxygen_bond_angstrom": 2.038, "share_of_its_oxygens_on_Si": 0.3, "share_of_its_oxygens_on_Hf": 0.5}}, "Si_O_Si_bridges": 42, "oxygens_on_one_Si": 12, "O_O_bonds": 0}, "structure_from_the_learned_potentials": {"cell_angstrom": [10.5, 10.5, 28.0], "elements": "O O O O O O Si O O O O Si O Si O O O O O O Si Si O O O Si O O Si Si O O Si O O O Si Si O O O Si O Si O Si O O O O O Si Si Si O O Si Si O Si O Si O Si O O O Si O O O Si O Hf Hf O O Hf O Hf Hf O O Hf O O Hf O O O O O Hf Hf Hf O O O O O O Hf O Hf O O O Hf O Hf O Hf Hf Hf O O Hf O O O O O O Hf O O O O O O O O Hf O O O Hf Hf O O Hf Hf O O O U O U Nd O O O O Nd O O O", "tags": "0111001010010010101010111001010000101100101101000110011100100100110111011222112211222222211111112221222212221112211111212111122211211221212221111111111111111", "positions_angstrom": [[5.513, 0.102, 5.446], [9.799, 0.511, 9.684], [10.395, 6.359, 11.942], [5.985, 7.03, 10.439], [1.048, 9.253, 6.21], [4.401, 6.578, 8.334], [4.362, 3.331, 9.568], [0.268, 1.223, 5.405], [6.038, 0.968, 12.562], [9.171, 1.807, 7.391], [7.974, 6.078, 5.277], [2.158, 3.883, 12.884], [6.774, 4.021, 6.255], [9.333, 6.546, 8.019], [8.367, 0.527, 11.782], [2.059, 8.61, 8.523], [9.712, 8.831, 11.195], [5.366, 3.629, 8.337], [9.29, 6.741, 9.614], [2.837, 3.448, 8.897], [5.097, 7.696, 9.282], [8.251, 4.642, 6.056], [4.591, 1.923, 10.339], [7.977, 6.892, 11.979], [5.755, 4.547, 15.438], [6.03, 10.327, 8.46], [4.247, 4.987, 6.292], [6.56, 0.184, 9.924], [10.263, 1.562, 8.544], [2.517, 8.754, 10.072], [8.074, 7.434, 7.464], [4.642, 2.486, 6.038], [9.298, 1.867, 5.771], [9.106, 3.44, 5.334], [2.045, 10.034, 13.929], [2.879, 0.58, 5.945], [6.801, 0.049, 11.499], [1.382, 6.13, 11.351], [4.71, 0.629, 7.92], [7.489, 8.835, 5.35], [3.255, 1.194, 12.729], [4.408, 0.924, 6.33], [1.956, 7.538, 10.931], [1.987, 0.213, 12.441], [7.22, 0.104, 7.407], [6.718, 3.497, 14.668], [5.75, 8.758, 8.223], [9.016, 5.047, 7.445], [2.831, 7.26, 6.389], [0.358, 0.668, 12.216], [2.106, 10.046, 10.95], [1.318, 0.357, 6.326], [1.547, 7.996, 7.116], [1.566, 3.647, 9.877], [2.233, 5.467, 12.526], [1.26, 5.229, 10.006], [7.268, 7.373, 6.03], [4.265, 6.544, 6.712], [6.582, 9.05, 11.984], [5.257, 3.793, 6.724], [1.049, 0.831, 7.862], [6.435, 7.416, 11.975], [5.643, 7.14, 6.07], [7.098, 10.354, 5.795], [1.823, 3.134, 11.408], [4.109, 8.683, 10.106], [0.276, 7.023, 7.398], [9.77, 10.442, 11.186], [4.622, 4.273, 10.871], [0.239, 2.916, 9.292], [8.124, 0.929, 5.133], [9.297, 7.241, 11.156], [4.392, 1.938, 17.364], [0.31, 1.818, 22.436], [0.311, 7.073, 22.434], [5.564, 2.971, 22.858], [2.083, 9.834, 19.186], [5.52, 3.646, 17.364], [9.065, 8.223, 22.859], [9.062, 9.658, 21.331], [0.282, 0.814, 18.652], [9.03, 9.862, 19.182], [2.056, 8.22, 22.861], [7.31, 7.074, 22.44], [7.31, 0.569, 20.85], [3.81, 0.569, 20.848], [2.061, 4.407, 21.338], [5.561, 8.222, 22.867], [9.061, 5.78, 22.808], [5.485, 7.02, 18.679], [2.067, 1.911, 18.79], [2.023, 7.17, 19.024], [3.71, 0.603, 18.686], [1.949, 8.521, 17.514], [7.408, 0.657, 18.716], [6.008, 2.001, 15.065], [7.314, 3.295, 21.043], [3.811, 5.82, 20.853], [0.314, 5.812, 20.855], [0.285, 9.885, 17.237], [0.312, 3.286, 21.046], [3.81, 7.071, 22.439], [5.558, 0.531, 22.805], [2.06, 9.656, 21.329], [6.732, 3.515, 13.05], [0.311, 8.536, 21.036], [2.064, 5.778, 22.809], [5.562, 4.411, 21.334], [7.75, 10.194, 16.948], [1.85, 3.429, 17.446], [8.266, 3.465, 15.22], [5.56, 9.659, 21.335], [9.065, 4.409, 21.337], [7.293, 6.209, 18.728], [2.327, 2.161, 15.651], [9.127, 4.636, 19.208], [4.907, 2.722, 12.171], [5.556, 10.318, 19.126], [2.059, 2.968, 22.866], [0.133, 2.216, 17.144], [3.811, 3.294, 21.048], [0.244, 4.665, 17.203], [1.965, 4.62, 19.174], [3.741, 6.068, 18.646], [7.345, 4.779, 17.387], [9.06, 0.528, 22.803], [3.812, 8.542, 21.05], [0.31, 0.562, 20.851], [7.065, 2.304, 17.641], [9.068, 1.904, 19.017], [7.31, 5.821, 20.855], [4.903, 9.983, 14.915], [9.112, 8.583, 17.525], [9.061, 2.97, 22.863], [5.559, 5.78, 22.807], [3.504, 7.366, 16.9], [7.311, 1.825, 22.432], [0.275, 6.007, 18.735], [7.31, 8.542, 21.048], [2.06, 0.526, 22.802], [3.81, 1.821, 22.434], [8.95, 3.4, 17.56], [5.426, 4.493, 19.178], [9.083, 7.223, 19.05], [3.624, 4.579, 17.199], [7.056, 0.108, 14.849], [8.772, 0.866, 14.5], [3.464, 0.805, 15.093], [5.634, 7.073, 15.551], [0.271, 7.394, 17.127], [3.134, 10.179, 16.898], [0.869, 3.528, 13.774], [7.533, 7.434, 17.01], [9.411, 2.737, 13.276], [5.646, 6.945, 13.268], [3.605, 3.513, 13.487], [7.34, 8.774, 14.692]]}, "structure_after_r2SCAN": {"cell_angstrom": [10.5, 10.5, 28.0], "elements": "O O O O O O Si O O O O Si O Si O O O O O O Si Si O O O Si O O Si Si O O Si O O O Si Si O O O Si O Si O Si O O O O O Si Si Si O O Si Si O Si O Si O Si O O O Si O O O Si O Hf Hf O O Hf O Hf Hf O O Hf O O Hf O O O O O Hf Hf Hf O O O O O O Hf O Hf O O O Hf O Hf O Hf Hf Hf O O Hf O O O O O O Hf O O O O O O O O Hf O O O Hf Hf O O Hf Hf O O O U O U Nd O O O O Nd O O O", "tags": "0111001010010010101010111001010000101100101101000110011100100100110111011222112211222222211111112221222212221112211111212111122211211221212221111111111111111", "positions_angstrom": [[5.513, 0.102, 5.446], [9.698, 0.534, 9.648], [10.428, 6.624, 11.946], [5.99, 7.09, 10.411], [1.048, 9.253, 6.21], [4.401, 6.578, 8.334], [4.348, 3.291, 9.556], [0.268, 1.223, 5.405], [5.73, 0.799, 12.494], [9.171, 1.807, 7.391], [7.974, 6.078, 5.277], [1.843, 3.735, 12.884], [6.774, 4.021, 6.255], [9.333, 6.546, 8.019], [8.199, 0.654, 11.747], [2.059, 8.61, 8.523], [9.416, 8.887, 11.121], [5.366, 3.629, 8.337], [9.263, 6.712, 9.618], [2.837, 3.448, 8.897], [5.072, 7.726, 9.268], [8.251, 4.642, 6.056], [4.473, 1.837, 10.276], [7.918, 6.819, 11.985], [5.144, 4.263, 15.272], [6.03, 10.327, 8.46], [4.247, 4.987, 6.292], [6.536, 0.111, 9.932], [10.263, 1.562, 8.544], [2.517, 8.668, 10.065], [8.074, 7.434, 7.464], [4.642, 2.486, 6.038], [9.298, 1.867, 5.771], [9.106, 3.44, 5.334], [1.708, 9.723, 13.802], [2.879, 0.58, 5.945], [6.679, 0.013, 11.5], [1.35, 6.11, 11.397], [4.71, 0.629, 7.92], [7.489, 8.835, 5.35], [2.991, 0.949, 12.748], [4.408, 0.924, 6.33], [2.207, 7.355, 10.915], [1.717, 0.028, 12.375], [7.22, 0.104, 7.407], [6.159, 3.18, 14.611], [5.75, 8.758, 8.223], [9.016, 5.047, 7.445], [2.831, 7.26, 6.389], [0.153, 0.612, 12.199], [1.86, 9.88, 10.901], [1.318, 0.357, 6.326], [1.547, 7.996, 7.116], [1.556, 3.618, 9.872], [2.023, 5.338, 12.626], [1.154, 5.166, 10.093], [7.268, 7.373, 6.03], [4.265, 6.544, 6.712], [6.606, 9.026, 12.124], [5.257, 3.793, 6.724], [1.049, 0.831, 7.862], [6.384, 7.37, 11.973], [5.643, 7.14, 6.07], [7.098, 10.354, 5.795], [1.866, 3.021, 11.363], [4.111, 8.763, 10.087], [0.276, 7.023, 7.398], [9.567, 10.477, 11.131], [4.528, 4.168, 10.915], [0.231, 2.91, 9.275], [8.124, 0.929, 5.133], [9.206, 7.266, 11.138], [3.612, 1.387, 17.03], [-0.591, 1.348, 22.204], [-0.59, 6.603, 22.202], [4.662, 2.501, 22.625], [1.223, 9.365, 18.924], [4.69, 3.236, 17.129], [8.163, 7.753, 22.626], [8.161, 9.188, 21.098], [-0.572, 0.336, 18.41], [8.152, 9.39, 18.925], [1.155, 7.751, 22.628], [6.409, 6.604, 22.207], [6.409, 0.099, 20.617], [2.909, 0.099, 20.615], [1.16, 3.937, 21.105], [4.66, 7.752, 22.634], [8.16, 5.31, 22.575], [4.57, 6.552, 18.543], [1.246, 1.443, 18.503], [1.15, 6.715, 18.752], [2.835, 0.113, 18.479], [1.093, 8.026, 17.229], [6.538, 0.22, 18.534], [5.425, 1.684, 14.923], [6.413, 2.825, 20.81], [2.91, 5.35, 20.62], [-0.587, 5.342, 20.622], [-0.565, 9.432, 16.98], [-0.589, 2.816, 20.813], [2.909, 6.601, 22.206], [4.657, 0.061, 22.572], [1.159, 9.186, 21.097], [6.375, 3.272, 13.019], [-0.59, 8.066, 20.804], [1.162, 5.308, 22.576], [4.661, 3.941, 21.101], [6.933, 9.869, 16.748], [0.974, 2.99, 17.202], [7.664, 3.109, 15.259], [4.659, 9.189, 21.102], [8.163, 3.939, 21.104], [6.41, 5.829, 18.552], [1.552, 1.684, 15.418], [8.29, 4.213, 19.018], [4.539, 2.545, 12.159], [4.679, 9.856, 18.899], [1.158, 2.498, 22.633], [-0.723, 1.759, 16.923], [2.91, 2.824, 20.816], [-0.629, 4.22, 16.977], [1.088, 4.159, 18.924], [2.861, 5.578, 18.404], [6.476, 4.343, 17.307], [8.159, 0.058, 22.57], [2.911, 8.072, 20.817], [-0.591, 0.092, 20.618], [6.168, 1.901, 17.562], [8.231, 1.429, 18.821], [6.409, 5.351, 20.622], [4.468, 9.532, 14.924], [8.233, 8.153, 17.208], [8.16, 2.5, 22.63], [4.658, 5.31, 22.575], [2.674, 6.888, 16.639], [6.41, 1.355, 22.2], [-0.608, 5.574, 18.495], [6.409, 8.073, 20.816], [1.158, 0.056, 22.569], [2.909, 1.351, 22.201], [8.095, 2.954, 17.429], [4.449, 3.991, 18.948], [8.222, 6.805, 18.757], [2.767, 4.064, 16.924], [6.482, -0.338, 14.652], [8.2, 0.462, 14.445], [2.942, 0.464, 15.085], [4.875, 6.746, 15.324], [-0.6, 6.938, 16.849], [2.351, 9.697, 16.656], [0.421, 3.4, 13.548], [6.558, 7.044, 16.845], [8.96, 2.401, 13.459], [5.424, 6.868, 13.123], [3.223, 3.272, 13.568], [7.116, 8.382, 14.731]]}, "notes_on_the_results": {"known_limit": "Where our DFT code holds a lanthanide's 4f shell in the core, it uses pslibrary's PAW files with an added f projector. That projector was set by agreement with VASP, so a repeat in VASP isn't wholly independent. "}, "run_times": ["melt and quench of 2 cells with the learned potential PET-MAD, 64 runs (157 atoms): 1,991 to 5,179 s each on 4 vCPUs (AMD EPYC, Intel Xeon).", "r²SCAN relaxation in our DFT code, 126 runs (157 atoms): 367 to 2,082 s each on 16 vCPUs (AMD EPYC, Intel Xeon).", "HSE06 single point in our DFT code, 4 runs (157 atoms): 545 to 947 s each on 16 vCPUs (AMD EPYC)."]}